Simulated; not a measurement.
{"formula": "CaScNi2Si4", "space_group": "Amm2", "property": "relaxed structure and formation energy", "method": {"name": "r²SCAN", "program": "dft", "known_error": "On alloys and other crystals with few anions or none in our tests, it missed measured formation enthalpies by 0.05 eV per atom and volumes by 1.5% on average. Its competing phases and elements may have used any of our builds. Put on one zero, their energies agreed within 0.13 meV per atom in nine of ten, but about one magnetic run in fifty ended in another state."}, "notes": ["A learned potential took the relaxation's first steps, and DFT finished it. No distortion of lower symmetry was looked for, except any that an order of spins or orbitals brings, so the crystal may be unstable against one.", "The hull is built from a list of measured and predicted phases of these elements, in the same method. Most of those were relaxed by a learned potential and then loosely by DFT, which in a few left the potential's cell as it was.", "In our tests the cohesive energies of 22 transition metals missed by 0.4 eV per atom on average, and a compound carries its elements' errors in proportion.", "The states at the Fermi level are averaged over about 0.1 eV.", "A label such as Ni1 counts that element's sites, in the structure's order.", "Our list of phases has no other structure of this formula, so none was compared."], "values": {"formation_energy_eV_per_atom": -0.682, "energy_above_hull_meV_per_atom": 10, "cohesive_energy_eV_per_atom": 4.94, "band_gap_eV": 0.0, "states_at_fermi_level_per_eV_per_atom": 0.33, "unenhanced_sommerfeld_coefficient_mJ_per_K2_per_mol_of_atoms": 0.78, "density_g_per_cm3": 4.17, "volume_Å3_per_atom": 15.66, "magnetic_order": "none", "dimensions_of_bonding": 3, "is_polar": true, "nearest_neighbours_Å": {"Ni–Si": 2.18, "Sc–Ni": 2.94, "Ca–Si": 2.97}, "neighbours": {"Ca": "10 Si at 2.97 to 3.16 Å and 4 Ni at 2.99 Å", "Sc": "4 Ni at 2.94 Å and 10 Si at 2.96 to 3.15 Å", "Ni1": "5 Si (1 at 2.18, 2 at 2.29 and 2 at 2.31 Å) and 4 Sc at 2.94 Å", "Ni2": "5 Si (2 at 2.30 and 3 at 2.32 Å) and 4 Ca at 2.99 Å", "Si1 and Si4": "4 Ni at 2.29 to 2.32 Å, 4 Si at 2.74 Å, 2 Sc at 2.99 to 3.02 Å and 2 Ca at 3.10 to 3.13 Å [distorted cuboctahedron]", "Si2": "1 Ni at 2.18 Å, 2 Si at 2.34 Å, 4 Sc at 2.96 Å and 2 Ca at 3.16 Å", "Si3": "1 Ni at 2.32 Å, 2 Si at 2.34 Å, 4 Ca at 2.97 Å and 2 Sc at 3.15 Å"}, "shortest_distances_of_other_pairs_Å": {"Ni–Ni": 3.71, "Ca–Ca": 3.84, "Sc–Sc": 3.84}, "lowest_mixture_of_other_formulas": [{"formula": "CaNiSi2", "space_group": "Cmcm", "share_of_atoms": 0.5, "formation_energy_eV_per_atom": -0.613, "structure_is_by_analogy": true}, {"formula": "ScNiSi2", "space_group": "Cmcm", "share_of_atoms": 0.5, "formation_energy_eV_per_atom": -0.771, "structure_is_by_analogy": true}], "energy_above_that_mixture_meV_per_atom": 10}, "structure": {"cell": {"a": 3.842, "b": 3.912, "c": 16.674}, "sites": [["Ca", "2a", 0, 0, 0], ["Sc", "2b", 0.5, 0, 0.2159], ["Ni", "2a", 0, 0, 0.7795], ["Ni", "2b", 0.5, 0, 0.4291], ["Si", "2a", 0, 0, 0.3533], ["Si", "2a", 0, 0, 0.6488], ["Si", "2b", 0.5, 0, 0.5682], ["Si", "2b", 0.5, 0, 0.8537]], "relaxed_in": "r²SCAN", "before_relaxation": {"source": "a calculated one from the Open Quantum Materials Database", "space_group": "Amm2", "cell": {"a": 3.866, "b": 3.915, "c": 16.723}, "sites": [["Ca", "2a", 0, 0, 0], ["Sc", "2b", 0.5, 0, 0.2136], ["Ni", "2a", 0, 0, 0.7785], ["Ni", "2b", 0.5, 0, 0.4287], ["Si", "2a", 0, 0, 0.3525], ["Si", "2a", 0, 0, 0.6475], ["Si", "2b", 0.5, 0, 0.5677], ["Si", "2b", 0.5, 0, 0.8526]]}}, "notes_on_the_results": {"notes": ["The formation energy is relative to fcc Ca, hcp Sc (ferromagnetic in r²SCAN, unlike the real metal; the moments lower that metal by about 40 meV per Sc atom), ferromagnetic fcc Ni and diamond Si.", "No lower state came from starting with parallel or opposed spins."]}, "run_times": {"relaxation_and_ground_state": ["The learned potential PET-OMat, first guess at the structure, which DFT may not use (8 atoms): 9 s on 4 vCPUs (Intel Xeon).", "r²SCAN single point, 10 runs (8 atoms): from 9 s (270 k-points, light settings) to 21 s (270 k-points, spin-polarised, light settings) on 4 vCPUs (AMD EPYC), summing to 2.5 min.", "r²SCAN single point, 4 runs (16 atoms, spin-polarised, light settings): from 19 s (160 k-points) to 39 s (192 k-points) on 16 vCPUs (AMD EPYC), summing to 1.7 min.", "r²SCAN relaxation, 2 runs (8 atoms): 12 s (320 k-points, 6 steps) and 17 s (720 k-points, 5 steps) on 16 vCPUs (AMD EPYC).", "r²SCAN single point with band energies (8 atoms, 360 k-points, bands at 292 k-points): 9 s on 16 vCPUs (AMD EPYC).", "Together these used 48 vCPU-minutes."]}}